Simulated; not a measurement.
{"formula": "Na2Ti3O7", "space_group": "P2_1/m", "property": "the optical frequencies, with the atoms that move in each", "method": {"name": "lattice dynamics at Γ, starting from the crystal as relaxed in PBE0", "program": "our DFT code", "run_in": "PBE0", "as_run": ["Our DFT code calculated the vibrations at Γ by perturbation theory in PBE0, for the relaxed crystal. The force constants come from a coarser k-mesh than usual, and are corrected by the change that r²SCAN shows between the two."], "in_general": "The harmonic frequencies at the zone centre of the primitive cell are calculated in the ground state's own method and magnetic order, for a metal or an insulator. They leave out the longitudinal shift, anharmonicity and the rest of the zone, so they can't show that a crystal is stable. Against 15 or more crystals' measurements, r²SCAN's and HSE06's highest frequency was typically 2 or 3% off, more if soft. Our DFT code gives the force constants, or VASP the forces on displaced atoms, from which our own scripts take them. The scripts impose the crystal's symmetry and the acoustic sum rule, and find the modes."}, "notes": ["Our DFT code calculated the vibrations at Γ by perturbation theory in PBE0, for the relaxed crystal. The force constants come from a coarser k-mesh than usual, and are corrected by the change that r²SCAN shows between the two."], "values": {"lowest_optical_vibration_at_Γ_in_cm⁻¹": 65, "highest_vibration_at_Γ_without_the_longitudinal_shift_in_cm⁻¹": 936}, "structure": {"cell": {"a": 8.569, "b": 3.775, "c": 9.126, "beta": 101.65}, "sites": [["Na", "2e", -0.001, 0.25, 0.1573], ["Na", "2e", 0.1792, 0.25, 0.5885], ["Ti", "2e", 0.5319, 0.25, 0.2801], ["Ti", "2e", 0.6461, 0.25, 0.9842], ["Ti", "2e", 0.7477, 0.25, 0.6752], ["O", "2e", 0.3064, 0.25, 0.3183], ["O", "2e", 0.4161, 0.25, 0.0443], ["O", "2e", 0.515, 0.25, 0.7533], ["O", "2e", 0.6507, 0.25, 0.4608], ["O", "2e", 0.7173, 0.25, 0.1858], ["O", "2e", 0.8225, 0.25, 0.9078], ["O", "2e", 0.9412, 0.25, 0.6539]], "relaxed_in": "PBE0", "starting_structure": "a measured one from the Crystallography Open Database"}, "notes_on_the_results": {"notes": ["Optical vibrations at Γ in cm⁻¹, each with the element that has the largest share of its kinetic energy: 65 (87% Na), 68 (91% Na), 102 (45% Na), 111 (58% Ti), 113 (90% Na), 114 (80% Na), 118 (64% Na), 118 (79% Na), 137 (71% Na), 150 (41% O), 151 (64% Na), 154 (52% O), 155 (51% O), 172 (36% Na), 178 (73% Ti), 190 (71% Na), 196 (48% Na), 198 (63% Ti), 199 (67% Ti), 214 (61% Na), 223 (80% O), 225 (85% O), 227 (36% O), 229 (43% Na), 233 (61% O), 257 (38% O), 261 (66% O), 262 (61% O), 264 (71% O), 283 (70% O), 283 (43% O), 285 (54% Ti), 288 (58% O), 289 (85% O), 296 (70% O), 298 (70% O), 307 (67% O), 312 (54% O), 317 (54% O), 321 (80% O), 333 (73% O), 340 (56% O), 356 (86% O), 388 (85% O), 388 (86% O), 402 (93% O), 411 (68% O), 435 (88% O), 451 (90% O), 469 (89% O), 471 (96% O), 491 (89% O), 496 (84% O), 509 (85% O), 514 (94% O), 557 (75% O), 576 (76% O), 578 (97% O), 586 (71% O), 623 (98% O), 650 (99% O), 678 (66% O), 699 (68% O), 737 (90% O), 762 (89% O), 836 (78% O), 864 (80% O), 913 (76% O), 936 (82% O). In a polar crystal these are the transverse frequencies.", "Each element's frequency in cm⁻¹, if one of its atoms moved in every primitive cell, all in step, with the other atoms held, as a root mean square over sites and directions: Na 166, Ti 362 and O 475. That leaves out the forces between an atom and its own copies, the nearest 3.8 Å away, so an atom that moved alone could be far faster. The root mean square of all the frequencies at Γ, with the three acoustic ones as zero, is 411 cm⁻¹."]}, "run_times": {"this_calculation": ["Our DFT code, PBE0 DFPT Γ-point phonons with their ground state (24 atoms, 18 k-points): 46 min on 16 vCPUs (AMD EPYC).", "Our DFT code, r²SCAN DFPT Γ-point phonons with their ground state, 2 runs (24 atoms): 4.0 min (18 k-points) and 12 min (36 k-points) on 16 vCPUs.", "Together these used 16 vCPU-hours."]}}